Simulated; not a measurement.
{"formula": "La2PdSn3", "space_group": "Pmm2", "property": "Bader charges", "method": {"name": "r²SCAN, with Bader's analysis of the density", "program": "our DFT code", "known_error": "In our tests on over 100 crystals, our DFT code's and VASP's mean charges of an element differed by 0.01 e in the median, and by about 0.3 e at most, in perchlorates, where our DFT code's match a calculation with all the electrons."}, "notes": ["Sites are numbered by element in the order of the structure's list, and are given only where an element's atoms differ by 0.05 e or more.", "A Bader charge is not an oxidation state: in a salt it's usually smaller, and in an alloy it also counts how the atoms share the space.", "Our own script averages the atoms' charges, and gives any maximum of the density on a bond between two like atoms of a non-metal or metalloid to those atoms.", "Electrons between the atoms, as in an electride, count as an atom's unless the density has a maximum there.", "The values leave out spin–orbit coupling."], "structure": {"cell": {"a": 4.392, "b": 4.789, "c": 7.974}, "sites": [["La", "1a", 0, 0, 0], ["La", "1b", 0, 0.5, 0.4921], ["Pd", "1c", 0.5, 0, 0.3092], ["Sn", "1c", 0.5, 0, 0.6373], ["Sn", "1d", 0.5, 0.5, 0.1782], ["Sn", "1d", 0.5, 0.5, 0.8257]], "relaxed_in": "r²SCAN", "starting_structure": "a calculated one from the Alexandria database"}, "values": {"mean_charges_e": {"La": 1.5, "Pd": -1.0, "Sn": -0.67}, "charges_of_unlike_sites_e": {"Sn1": -0.62, "Sn2": -0.56, "Sn3": -0.81}, "mean_basin_volumes_Å3": {"La": 24.7, "Pd": 26.3, "Sn": 30.6}}, "ground_state": {"method": "r²SCAN", "program": "our DFT code", "energy_above_hull_meV_per_atom": 43, "magnetic_order": "none"}, "run_times": {"this_property": ["Our DFT code, r²SCAN single point with Bader charges (6 atoms, 540 k-points): 55 s on 4 vCPUs (Intel Xeon)."]}}